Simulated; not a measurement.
{"formula": "Ba2CaWO6", "space_group": "R-3", "property": "electric field gradients and quadrupole couplings", "method": {"name": "r²SCAN", "program": "dft", "known_error": "In our tests on 74 crystals, 83 quadrupole couplings of various elements lay typically 10% from the measured ones, and within 25% four times in five, though small ones can be far off."}, "notes": ["The gradients are for atoms at rest. Vzz is the tensor's principal value of largest size. A coupling is the size of eQVzz/h, for the isotope's tabulated quadrupole moment Q (Stone, IAEA, INDC(NDS)-0833, 2021).", "Spin–orbit coupling is left out, which can move the gradients at and beside W. In our tests it moved some heavy elements' by next to nothing, and Bi's in Bi₂Se₃ by over half.", "We haven't compared a gradient at W with measurement, so the known error doesn't cover it.", "The remaining notes are on the crystal's structure and ground state.", "In a wide-gap oxide of Ti, V, Nb, Ta, Mo or W, the gap in r²SCAN is typically 0 to 15% below the measured edge of absorption, by our tests."], "caution": "Some of these results are doubtful; see the notes after them.", "structure": {"cell": {"a": 5.952, "c": 14.505}, "sites": [["Ba", "6c", 0, 0, 0.2502], ["Ca", "3a", 0, 0, 0], ["W", "3b", 0, 0, 0.5], ["O", "18f", 0.03, 0.4844, 0.2432]], "relaxed_in": "r²SCAN", "starting_structure": "a calculated one from the Alexandria database"}, "values": {"sites": {"Ba": {"Vzz_1e21_V_per_m2": 1.64, "asymmetry": 0.0, "isotope": "137Ba", "quadrupole_coupling_size_MHz": 9.38, "highest_NQR_line_MHz": 4.69}, "Ca": {"Vzz_1e21_V_per_m2": 0.31, "asymmetry": 0.0, "isotope": "43Ca", "quadrupole_coupling_size_MHz": 0.309, "highest_NQR_line_MHz": 0.066}, "W": {"Vzz_1e21_V_per_m2": 0.67, "asymmetry": 0.0}, "O": {"Vzz_1e21_V_per_m2": -0.26, "asymmetry": 0.81, "Vzz_axis": "at 45° to its shortest bond (to W)", "isotope": "17O", "quadrupole_coupling_size_MHz": 0.159, "highest_NQR_line_MHz": 0.044}}}, "ground_state": {"method": "r²SCAN", "program": "dft", "energy_above_hull_meV_per_atom": 0, "magnetic_order": "none"}, "notes_on_the_results": {"notes": ["By Löwdin's projections, O's p orbital along the axis of Vzz holds 1.65 electrons, and the two across it 1.65 each on average. These counts move charge from anions to cations, so they compare only between sites with like neighbours, and to about 0.03 electron. In our tests an imbalance of under 0.2 electron followed the gradient poorly.", "Where the asymmetry is near 1, Vzz's sign and axis say little."]}, "run_times": {"this_property": ["r²SCAN single point with electric field gradients (10 atoms, 7×7×7 k-mesh): 10 s on 4 vCPUs (AMD EPYC).", "r²SCAN single point (10 atoms, 7×7×7 k-mesh): 14 s on 4 vCPUs (AMD EPYC).", "Together these used 96 vCPU-seconds."]}}